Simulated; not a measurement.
{"formula": "ScTiBe2Si2", "space_group": "P-3m1", "property": "electric field gradients and quadrupole couplings", "method": {"name": "r²SCAN", "program": "dft", "known_error": "In our tests on 74 crystals, 83 quadrupole couplings of various elements lay typically 10% from the measured ones, and within 25% four times in five, though small ones can be far off."}, "notes": ["The gradients are for atoms at rest. Vzz is the tensor's principal value of largest size. A coupling is the size of eQVzz/h, for the isotope's tabulated quadrupole moment Q (Stone, IAEA, INDC(NDS)-0833, 2021)."], "caution": "Some of these results are doubtful; see the notes after them.", "structure": {"cell": {"a": 3.702, "c": 6.961}, "sites": [["Sc", "1a", 0, 0, 0], ["Ti", "1b", 0, 0, 0.5], ["Be", "2d", "1/3", "2/3", 0.2739], ["Si", "2d", "1/3", "2/3", 0.7381]], "relaxed_in": "r²SCAN", "starting_structure": "a calculated one from the Open Quantum Materials Database"}, "values": {"sites": {"Sc": {"Vzz_1e21_V_per_m2": 0.31, "asymmetry": 0.0, "Vzz_axis": "along c", "isotope": "45Sc", "quadrupole_coupling_size_MHz": 1.65, "highest_NQR_line_MHz": 0.354}, "Ti": {"Vzz_1e21_V_per_m2": -1.77, "asymmetry": 0.0, "isotope": "49Ti", "quadrupole_coupling_size_MHz": 10.6, "highest_NQR_line_MHz": 2.27}, "Be": {"Vzz_1e21_V_per_m2": 0.13, "asymmetry": 0.0, "isotope": "9Be", "quadrupole_coupling_size_MHz": 0.162, "highest_NQR_line_MHz": 0.081}, "Si": {"Vzz_1e21_V_per_m2": 1.19, "asymmetry": 0.0}}}, "ground_state": {"method": "r²SCAN", "program": "dft", "energy_above_hull_meV_per_atom": 29, "magnetic_order": "none"}, "notes_on_the_results": {"notes": ["At Ti, Be and Si, a coarser mesh of k-points may change the gradient by up to a quarter, or by 0.04 × 10²¹ V/m² where it is small."]}, "run_times": {"this_property": ["r²SCAN single point with electric field gradients (6 atoms, 5,808 k-points): 12 s on 16 vCPUs (Intel Xeon).", "r²SCAN single point with electric field gradients (6 atoms, 2,601 k-points): 15 s on 4 vCPUs (Intel Xeon).", "Together these used 4.2 vCPU-minutes."]}}